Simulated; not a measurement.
{"formula": "Na5SrCl7", "space_group": "Cmcm", "property": "refractive index and optical absorption", "method": {"name": "r²SCAN by independent particles, moved to HSE06's gap, without excitons, local fields, phonons or spin–orbit coupling", "program": "dft", "known_error": "In our tests on 54 crystals with direct gaps over 1.2 eV, it missed the refractive index measured below the gap by 3% on average, while Abbe numbers were about a quarter too high, and absorption near the edge was often only half the measured."}, "notes": ["The onsets rest on HSE06's gap, which is too narrow in such halides, and leave out excitons, which lower a real edge and so take back part of that error. In our tests on five, that gap lay from 1.5 eV under the measured edge of absorption to 0.3 above it.", "The remaining notes are on the crystal's structure and ground state.", "The gap of a halide in r²SCAN is typically 25 to 35% too narrow, by our tests."], "structure": {"cell": {"a": 3.998, "b": 13.071, "c": 23.345}, "sites": [["Na", "4a", 0, 0, 0], ["Na", "8f", 0, 0.2758, 0.0713], ["Na", "8f", 0, 0.4582, 0.6435], ["Sr", "4c", 0, 0.7948, 0.25], ["Cl", "4c", 0, 0.4532, 0.25], ["Cl", "8f", 0, 0.0933, 0.6114], ["Cl", "8f", 0, 0.1867, 0.1767], ["Cl", "8f", 0, 0.3646, 0.5361]], "relaxed_in": "r²SCAN", "starting_structure": "a calculated one from the Alexandria database"}, "values": {"refractive_index_at_long_wavelengths": 1.62, "electronic_permittivity": 2.62, "refractive_index_at_589_nm": 1.64, "refractive_index_at_589_nm_by_polarisation": {"along a": 1.65, "along b": 1.64, "along c": 1.63}, "birefringence_at_long_wavelengths": 0.012, "birefringence_at_589_nm": 0.013, "abbe_number": 48, "onset_of_direct_absorption_at_1_per_μm_eV": 6.57, "onset_above_band_gap_eV": 0.08, "onset_of_direct_absorption_at_10_per_μm_eV": 7.2, "direct_absorption_at_589_nm_per_μm": 0, "efficiency_of_an_ideal_solar_cell_0.5_μm_thick_by_direct_absorption_percent": 0.0}, "ground_state": {"method": "r²SCAN", "program": "dft", "energy_above_hull_meV_per_atom": 13, "magnetic_order": "none"}, "notes_on_the_results": {"notes": ["Every transition is moved up by 0.59 eV, which makes the least direct gap 6.49 eV, as in HSE06. That is also its band gap.", "The transition across r²SCAN's least direct gap, at Γ, is allowed: its Kane energy 2|p|²/m is 2.34 eV, as a mean over polarisations (0.00 along a, 0.00 along b and 7.0 along c). Another strong transition lies only 0.12 eV higher, and isn't counted.", "Some polarisation reaches 1 per μm at 6.50 eV, and at 6.63 eV all of them do, a spread of 0.13 eV. By axis, it is first reached at 6.63 eV along a, 6.59 eV along b and 6.50 eV along c.", "Up to 13 eV, the mean ε₂, smoothed by 0.1 eV, has a peak of 4.4 at 10.1 eV."]}, "run_times": {"this_property": ["HSE06 single point with band energies (26 atoms, 15 k-points, bands at 5 k-points): 56 s on 16 vCPUs (Intel Xeon).", "r²SCAN single point with independent-particle optics (26 atoms, 40 k-points, 20-point k-mesh for the optics, 236 bands, k·p interpolation between the k-points): 4.4 min on 4 vCPUs (Intel Xeon).", "r²SCAN single point with independent-particle optics (26 atoms, 40 k-points, 1 k-point for the optics, 82 empty bands): 52 s on 4 vCPUs (Intel Xeon).", "Together these used 36 vCPU-minutes."]}}